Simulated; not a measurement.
{"formula": "TiV2Mo5", "space_group": "I4/mmm", "property": "Bader charges", "method": {"name": "r²SCAN, with Bader's analysis of the density", "program": "our DFT code", "known_error": "In our tests on over 100 crystals, our DFT code's and VASP's mean charges of an element differed by 0.01 e in the median, and by about 0.3 e at most, in perchlorates, where our DFT code's match a calculation with all the electrons."}, "notes": ["Sites are numbered by element in the order of the structure's list, and are given only where an element's atoms differ by 0.05 e or more.", "A Bader charge is not an oxidation state: in a salt it's usually smaller, and in an alloy it also counts how the atoms share the space.", "Our own script averages the atoms' charges, and gives any maximum of the density on a bond between two like atoms of a non-metal or metalloid to those atoms.", "Electrons between the atoms, as in an electride, count as an atom's unless the density has a maximum there."], "structure": {"cell": {"a": 6.203, "c": 6.207}, "sites": [["Ti", "2a", 0, 0, 0], ["V", "4c", 0, 0.5, 0], ["Mo", "2b", 0, 0, 0.5], ["Mo", "8f", 0.25, 0.25, 0.25]], "relaxed_in": "r²SCAN", "starting_structure": "a calculated one from the Alexandria database"}, "values": {"mean_charges_e": {"Ti": 1.13, "V": 0.65, "Mo": -0.49}, "charges_of_unlike_sites_e": {"Mo1": -0.22, "Mo2": -0.55}, "mean_basin_volumes_Å3": {"Ti": 9.7, "V": 11.1, "Mo": 17.5}}, "ground_state": {"method": "r²SCAN", "program": "our DFT code", "energy_above_hull_meV_per_atom": 45, "magnetic_order": "none"}, "run_times": {"this_property": ["Our DFT code, r²SCAN single point with Bader charges (8 atoms, 9×9×9 k-mesh): 25 s on 4 vCPUs (AMD EPYC)."]}}